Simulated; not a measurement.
{"formula": "HoErGeBr2", "space_group": "P3m1", "property": "band gap", "method": {"name": "HSE06, without phonons or spin–orbit coupling", "program": "our DFT code", "known_error": "In our tests on six semiconductors with 4f electrons in the core, HSE06's gap was narrower than the measured one, mostly an edge of absorption, by 0.35 eV on average and by up to 0.6."}, "notes": ["Real 4f levels can lie within the gap, and absorb light below it.", "The remaining notes are on the crystal's structure and ground state.", "Ho and Er are calculated as trivalent, with their 4f electrons held in the core, so those moments and levels are left out. Their PAW files are pslibrary's, regenerated with an added f projector that was set by agreement with VASP."], "structure": {"cell": {"a": 4.072, "c": 9.742}, "sites": [["Ho", "1a", 0, 0, 0], ["Er", "1b", "1/3", "2/3", 0.3214], ["Ge", "1c", "2/3", "1/3", 0.1614], ["Br", "1a", 0, 0, 0.4992], ["Br", "1b", "1/3", "2/3", 0.8208]], "relaxed_in": "r²SCAN+rVV10", "starting_structure": "a calculated one from the Open Quantum Materials Database"}, "values": {"band_gap_eV": 0.42, "gap_type": "indirect", "valence_top_at": "Γ", "conduction_bottom_at": "M", "least_direct_gap_eV": 0.92, "least_direct_gap_at": "M"}, "ground_state": {"method": "r²SCAN+rVV10", "program": "our DFT code", "energy_above_hull_meV_per_atom": 0, "band_gap_eV": 0.23, "magnetic_order_without_4f_moments": "none"}, "run_times": {"this_property": ["Our DFT code, HSE06 single point with band energies, 2 runs (5 atoms, 144 k-points): 73 s (bands at 2 k-points) and 2.7 min (bands at 6 k-points) on 16 vCPUs (Intel Xeon)."]}}